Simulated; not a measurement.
{"formula": "Li4ZnBr6", "space_group": "Cc", "property": "effective masses", "method": {"name": "r²SCAN+rVV10 without spin–orbit coupling or phonons, as the bare bands' conductivity masses, averaged over each edge's carriers at 300 K", "program": "The DFT code and BoltzTraP2 26.3.1", "known_error": "We have no test on bands as narrow as its holes', whose masses depend strongly on the functional, and whose real carriers often hop as small polarons, while in our tests the electrons' masses of 12 semiconductors were 8% off HSE06's."}, "notes": ["A carrier's mass is the harmonic mean over directions.", "The distance to the next band is the least at one k-point, among the states within 0.1 eV of the edge.", "The remaining notes are on the crystal's structure and ground state.", "The gap of a halide in r²SCAN+rVV10 is typically 25 to 35% too narrow, by our tests."], "caution": "The crystal's structure or ground state is in some doubt; see the notes after the results.", "structure": {"cell": {"a": 12.339, "b": 7.409, "c": 12.93, "beta": 107.5}, "sites": [["Li", "4a", 0, 0.0417, 0], ["Li", "4a", 0.1584, 0.2601, 0.3214], ["Li", "4a", 0.3186, 0.3318, 0.6677], ["Li", "4a", 0.3452, 0.1185, 0.965], ["Zn", "4a", 0.0849, 0.2272, 0.7388], ["Br", "4a", 0.1964, 0.0069, 0.1896], ["Br", "4a", 0.1352, 0.2432, 0.9292], ["Br", "4a", 0.137, 0.5045, 0.6724], ["Br", "4a", 0.335, 0.2228, 0.4831], ["Br", "4a", 0.3969, 0.3397, 0.1303], ["Br", "4a", 0.4641, 0.2803, 0.8574]], "relaxed_in": "r²SCAN+rVV10", "starting_structure": "a calculated one from the Alexandria database"}, "values": {"electron_mass_mₑ": 0.38, "electron_masses_by_direction_mₑ": {"at 9° from the normal to the ab plane": 0.33, "along b": 0.41, "at 9° from a": 0.43}, "electron_density_of_states_mass_mₑ": 0.38, "effective_density_of_conduction_states_at_300_K_per_cm3": 5.8e+18, "conduction_bottom_at": "Γ", "distance_to_the_next_conduction_band_eV": 0.99, "hole_mass_mₑ": 3.3, "hole_masses_by_direction_mₑ": {"at 17° from [10−1]": 2.9, "along b": 2.9, "at 14° from [101]": 4.3}, "hole_density_of_states_mass_mₑ": 4.7, "effective_density_of_valence_states_at_300_K_per_cm3": 2.6e+20, "valence_top_at": "Γ", "distance_to_the_next_valence_band_eV": 0.0}, "ground_state": {"method": "r²SCAN+rVV10", "program": "dft", "energy_above_hull_meV_per_atom": 43, "magnetic_order": "none"}, "notes_on_the_results": {"notes": ["The remaining notes are on the crystal's structure and ground state.", "The crystal's relaxation moved far from the starting structure."]}, "run_times": {"this_property": ["r²SCAN+rVV10 single point with band energies, 6 runs (22 atoms, 18 k-points): from 21 s (bands at 32 k-points) to 1.8 min (bands at 320 k-points) on 16 vCPUs (Intel Xeon), summing to 6.5 min.", "BoltzTraP2, band interpolation and Boltzmann transport (22 atoms, 9 bands, 573 irreducible k-points): 17 s on 4 vCPUs (AMD EPYC).", "Together these used 1.7 vCPU-hours."]}}